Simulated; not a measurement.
{"material": "amorphous Al₅₄B₂₆Si₂₀ oxynitride with 5% N", "family": "silicate glasses and oxynitrides", "design": {"base": "Al", "second": "Si", "second_percent": 20, "third": "B", "third_percent": 26, "fourth": null, "fourth_percent": 0, "nitrogen": 5}, "nominal_atomic_percent": {"Al": 21.09, "B": 10.15, "N": 3.05, "O": 57.9, "Si": 7.81}, "method": "One cell of this glass, which learned potentials quenched from the melt and DFT then relaxed. One cell's values scatter about the glass's. Springs kept the hot anions from pairing. So fast a quench leaves more disorder than a real glass has, and the composition may really crystallise or unmix. VASP then calculated the cells in r²SCAN+rVV10 at one k-point, without spin. A cell counts as relaxed if no force is over 0.15 eV/Å. A learned potential proposes how the ions follow a strain or a field, and directions in which it slides are pinned. That can leave one cell's modulus a fifth too high. The moduli are Voigt's averages, an upper bound. Neighbours are counted within 1.32 times the cation's usual distance to its three nearest anions, and their means are over the cations. The mean bond length averages each kind of bond's median. The formation energy is from the elements' crystals and molecules, whose runs had their own cutoff and k-meshes, with no correction. The electrons' responses are plain r²SCAN's. The spectrum is of independent electrons on a finer mesh, with the empty bands raised by HSE06's shift. Tauc's line is fitted where α is 30,000 to 200,000 per cm, and no gap is given where it ends well below the cells' lowest transitions. The index is at 633 nm, from ε∞ in a finite field, with that spectrum's dispersion.", "check_against_measurements": {"summary": "Against measurements on dense films and bulk glasses of oxides and oxynitrides, this method's mean error, and its root-mean-square error in a change, were: density 1% low and 5% (45 cases); Young's modulus 18% low and 21% (29 cases); index 1% high and 3% (34 cases); dielectric constant κ 3% low and 37% (76 cases); Tauc gap 13% low and 23% (31 cases, and 1 with no value). Over amorphous materials of all sorts, they were 1% high and 2% for 50 bond lengths, and 1% high and 13% for 53 coordination numbers. No formation energy or thermal conductivity was compared.", "properties": {"density": {"bar": "met", "least_change_taken_as_resolved": "12%"}, "Young's modulus": {"bar": "missed, with an error in a change of 21% (23% among films), against a bar of 11% and 64% for predicting no change", "least_change_taken_as_resolved": "26%"}, "refractive index": {"bar": "missed, with an error in a change of 4.1% among films, against a bar of 3.5% and 19% for predicting no change", "least_change_taken_as_resolved": "7%"}, "dielectric constant κ": {"bar": "missed, with an error in a change of 37% (45% among films), against a bar of 15% and 90% for predicting no change", "least_change_taken_as_resolved": "57%"}, "Tauc gap": {"bar": "missed, with an error in a change of 23%, against a bar of 9% and 39% for predicting no change", "least_change_taken_as_resolved": "26%"}, "mean bond length": {"bar": "missed, with an error in a change of 2.7% among films, against a bar of 2% and 22% for predicting no change", "least_change_taken_as_resolved": "4%"}, "mean coordination number": {"bar": "missed, with an error in a change of 13% (15% among films), against a bar of 10% and 69% for predicting no change", "least_change_taken_as_resolved": "17%"}}}, "atoms_in_the_cell": {"Al": 21, "B": 10, "N": 3, "O": 58, "Si": 8}, "density_g_per_cm3": 2.645, "youngs_modulus_gpa": 108.677, "mean_coordination": 4.051, "mean_bond_length_angstrom": 1.701, "formation_energy_ev_per_atom": -2.861, "static_dielectric_constant": 6.025, "refractive_index": 1.6, "tauc_gap_ev": 6.31, "bulk_modulus_gpa": 83.052, "shear_modulus_gpa": 42.389, "electronic_dielectric_constant": 2.526, "hse06_gap_between_levels_at_gamma_ev": 5.609, "failures": [], "structure_from_the_learned_potential": {"cubic_cell_side_angstrom": 10.568, "positions_angstrom": {"Al": [[8.431, 5.914, 9.379], [2.666, 3.573, 1.31], [2.222, 3.225, 9.075], [3.464, 0.007, 9.719], [6.225, 5.623, 0.881], [3.707, 7.539, 8.185], [8.702, 8.02, 5.191], [2.713, 2.805, 5.618], [4.731, 4.618, 5.616], [8.606, 7.008, 1.984], [0.698, 1.226, 7.038], [9.243, 9.611, 2.452], [2.494, 7.412, 5.269], [3.878, 5.918, 2.803], [2.955, 10.135, 6.896], [4.009, 8.974, 3.887], [0.08, 8.704, 7.935], [2.168, 5.081, 6.895], [4.328, 2.007, 7.489], [7.881, 2.674, 0.926], [5.773, 9.846, 8.157]], "B": [[0.765, 5.66, 2.044], [8.924, 2.902, 3.721], [0.093, 3.785, 5.314], [5.784, 0.829, 0.254], [5.432, 2.124, 4.548], [10.507, 6.235, 5.514], [5.445, 3.564, 2.382], [9.869, 8.65, 10.482], [4.072, 5.332, 9.91], [0.585, 6.029, 8.786]], "N": [[5.748, 5.303, 7.038], [4.629, 2.721, 5.559], [2.637, 10.416, 0.744]], "O": [[0.665, 2.262, 8.534], [3.218, 9.005, 5.533], [1.959, 5.182, 2.063], [6.994, 1.343, 0.232], [9.555, 0.928, 6.863], [3.389, 4.191, 10.298], [7.817, 6.234, 0.476], [5.43, 8.024, 7.711], [7.237, 6.353, 2.927], [5.875, 2.838, 3.426], [8.368, 1.962, 4.551], [6.375, 3.877, 1.385], [0.122, 0.654, 0.004], [7.92, 0.129, 2.701], [10.18, 6.105, 2.078], [9.756, 3.848, 4.338], [2.461, 1.191, 6.355], [3.689, 10.493, 3.238], [9.417, 8.837, 6.631], [4.673, 0.249, 7.198], [8.98, 8.543, 1.008], [5.62, 8.39, 3.684], [7.387, 10.195, 7.787], [10.131, 5.933, 9.642], [1.412, 4.946, 8.513], [8.955, 8.189, 3.455], [3.247, 1.611, 8.998], [1.155, 10.021, 7.413], [4.172, 4.135, 2.364], [1.32, 3.07, 0.158], [5.479, 5.183, 9.761], [4.836, 6.447, 1.472], [2.641, 2.131, 2.295], [0.855, 2.711, 5.655], [0.488, 4.981, 5.964], [8.708, 2.983, 2.422], [5.307, 10.439, 9.853], [9.229, 2.842, 10.406], [7.747, 6.928, 8.109], [3.498, 6.448, 9.482], [7.697, 4.402, 8.913], [3.278, 9.21, 8.53], [9.211, 6.371, 5.499], [3.128, 7.348, 3.61], [7.991, 10.008, 5.205], [3.088, 6.636, 6.759], [0.814, 7.19, 5.149], [0.652, 8.705, 0.235], [2.921, 4.634, 5.23], [0.852, 7.152, 8.039], [4.847, 1.231, 1.191], [6.935, 7.334, 5.554], [0.303, 10.194, 2.374], [9.481, 8.805, 9.235], [5.982, 0.871, 4.607], [5.132, 5.78, 4.275], [2.995, 3.52, 7.416], [5.62, 2.851, 8.297]], "Si": [[3.426, 0.775, 1.922], [7.523, 0.629, 4.156], [8.571, 10.277, 6.753], [6.506, 6.836, 7.137], [6.252, 6.975, 4.03], [0.995, 10.164, 0.911], [0.056, 2.194, 10.098], [6.194, 4.318, 8.413]]}}, "structure_relaxed_by_dft": {"cubic_cell_side_angstrom": 10.549, "positions_angstrom": {"Al": [[8.424, 5.901, 9.358], [2.666, 3.565, 1.31], [2.227, 3.227, 9.058], [3.454, 0.011, 9.702], [6.227, 5.614, 0.887], [3.695, 7.529, 8.167], [8.674, 8.024, 5.184], [2.713, 2.798, 5.58], [4.72, 4.614, 5.606], [8.592, 6.989, 1.982], [0.703, 1.239, 7.013], [9.216, 9.589, 2.447], [2.484, 7.4, 5.25], [3.861, 5.903, 2.786], [2.953, 10.122, 6.881], [4.005, 8.962, 3.881], [0.094, 8.7, 7.917], [2.163, 5.067, 6.875], [4.311, 2.008, 7.466], [7.868, 2.678, 0.926], [5.759, 9.829, 8.151]], "B": [[0.771, 5.657, 2.044], [8.901, 2.891, 3.72], [0.077, 3.779, 5.325], [5.774, 0.831, 0.257], [5.418, 2.107, 4.547], [10.47, 6.224, 5.521], [5.446, 3.544, 2.376], [9.852, 8.633, 10.456], [4.079, 5.324, 9.899], [0.601, 6.026, 8.782]], "N": [[5.739, 5.296, 7.023], [4.623, 2.719, 5.551], [2.637, 10.393, 0.753]], "O": [[0.671, 2.267, 8.515], [3.213, 8.988, 5.522], [1.969, 5.182, 2.061], [6.989, 1.338, 0.243], [9.543, 0.936, 6.847], [3.392, 4.179, 10.282], [7.813, 6.219, 0.471], [5.418, 8.016, 7.705], [7.218, 6.327, 2.913], [5.87, 2.805, 3.414], [8.339, 1.946, 4.545], [6.383, 3.867, 1.381], [0.129, 0.648, 10.543], [7.882, 0.111, 2.688], [10.164, 6.088, 2.092], [9.717, 3.844, 4.353], [2.473, 1.2, 6.341], [3.679, 10.485, 3.247], [9.413, 8.824, 6.619], [4.661, 0.251, 7.193], [8.964, 8.518, 1.004], [5.611, 8.379, 3.663], [7.363, 10.182, 7.761], [10.123, 5.932, 9.638], [1.426, 4.938, 8.508], [8.932, 8.164, 3.448], [3.238, 1.613, 8.985], [1.158, 10.019, 7.397], [4.174, 4.12, 2.355], [1.323, 3.063, 0.16], [5.492, 5.165, 9.747], [4.821, 6.425, 1.452], [2.624, 2.134, 2.314], [0.849, 2.705, 5.649], [0.466, 4.971, 5.987], [8.7, 2.972, 2.417], [5.294, 10.415, 9.841], [9.211, 2.848, 10.385], [7.74, 6.923, 8.097], [3.51, 6.438, 9.464], [7.709, 4.391, 8.862], [3.264, 9.195, 8.517], [9.172, 6.367, 5.507], [3.123, 7.341, 3.595], [7.989, 9.976, 5.191], [3.084, 6.625, 6.74], [0.806, 7.163, 5.132], [0.655, 8.681, 0.234], [2.901, 4.625, 5.204], [0.864, 7.148, 8.027], [4.828, 1.25, 1.186], [6.911, 7.329, 5.543], [0.294, 10.176, 2.375], [9.468, 8.817, 9.208], [5.959, 0.847, 4.613], [5.113, 5.769, 4.265], [2.997, 3.518, 7.392], [5.606, 2.844, 8.279]], "Si": [[3.415, 0.781, 1.927], [7.493, 0.613, 4.146], [8.561, 10.263, 6.744], [6.494, 6.828, 7.127], [6.237, 6.961, 4.019], [0.995, 10.143, 0.914], [0.055, 2.193, 10.075], [6.194, 4.305, 8.391]]}}, "run_times": ["melt and quench on the learned potential PET-MAD-S 1.6 (with VASP's single points, to correct its pressure), 6 runs (97 to 100 atoms): 4,917 to 8,740 s each on 4 vCPUs (AMD EPYC, Intel Xeon).", "r²SCAN+rVV10 relaxation in VASP, 6 runs (97 to 100 atoms): 193 to 576 s each on 16 vCPUs (AMD EPYC, Intel Xeon).", "r²SCAN response to a field in VASP, 4 runs (97 to 100 atoms): 395 to 1,052 s each on 16 vCPUs (AMD EPYC, Intel Xeon).", "r²SCAN+rVV10 force constants in VASP, 4 runs (97 to 100 atoms): 338 to 658 s each on 16 vCPUs (AMD EPYC, Intel Xeon).", "r²SCAN+rVV10 elastic constants in VASP, 6 runs (97 to 100 atoms): 496 to 932 s each on 16 vCPUs (AMD EPYC, Intel Xeon).", "HSE06 levels in VASP, 4 runs (97 to 100 atoms): 110 to 151 s each on 16 vCPUs (AMD EPYC, Intel Xeon).", "r²SCAN optical spectrum in VASP, 4 runs (97 to 100 atoms): 347 to 833 s each on 16 vCPUs (AMD EPYC, Intel Xeon)."]}